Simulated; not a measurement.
{"formula": "Rb3UCl7", "space_group": "Cm", "property": "band gap", "method": {"name": "HSE06, without phonons or spin–orbit coupling", "program": "dft", "known_error": "We have no test on such magnets, and in our tests on four magnetic dioxides of actinides HSE06 missed the measured gap by 0.3 eV on average."}, "notes": ["HSE06's band edges were sought on its k-mesh, at points where the ground state's bands lie at or near their edges, and where its own levels pointed to a narrower gap. So a place that symmetry doesn't fix is usually taken from those bands, and is only rough.", "Spin–orbit coupling, which is left out, splits a partly filled f shell, and may change this gap markedly.", "Coordinates of k are in the reciprocal axes of the conventional cell.", "The remaining notes are on the crystal's structure and ground state.", "The ground state's moments on uranium are the spins alone, without the orbital moments that spin–orbit coupling brings. The real moments on uranium, and their order, may be quite different, or they may vanish.", "r²SCAN+U can choose the wrong magnetic order, or give one to a crystal that really has none."], "caution": "The crystal's structure or ground state is in some doubt; see the notes after the results.", "values": {"band_gap_eV": 3.25, "gap_type": "direct", "valence_top_at": "near k = (0.41, 0, −0.6)", "conduction_bottom_at": "near k = (0.41, 0, −0.6)", "least_direct_gap_eV": 3.25, "band_gap_with_spin_orbit_eV": null, "sizes_of_the_largest_moments_within_atomic_spheres_μB": {"U": 1.88}}, "structure": {"cell": {"a": 11.059, "b": 10.233, "c": 8.399, "beta": 126.76}, "sites": [["Rb", "2a", 0, 0, 0], ["Rb", "4b", -0.0111, 0.2726, 0.4108], ["U", "2a", 0.4456, 0, 0.8599], ["Cl", "2a", 0.1524, 0, 0.4851], ["Cl", "2a", 0.2972, 0, 0.0182], ["Cl", "2a", 0.6275, 0, 0.7518], ["Cl", "4b", 0.135, 0.3343, 0.1662], ["Cl", "4b", 0.3773, 0.246, 0.7041]], "relaxed_in": "r²SCAN+U (U = 1 eV on uranium)", "starting_structure": "a calculated one from the Alexandria database"}, "ground_state": {"method": "r²SCAN+U", "program": "dft", "energy_above_hull_meV_per_atom": 30, "band_gap_eV": 1.77, "band_gap_with_spin_orbit_eV": 1.54, "magnetic_order": "ferromagnetic", "kind_of_order_is_decided_in_this_method": false}, "notes_on_the_results": {"notes": ["Both edges belong to the majority spin.", "The conduction bands are as low at the zone-boundary point k = (0, 0, 0.5), to within 0.01 eV.", "HSE06 with spin–orbit coupling isn't set up here for magnets. The change that the coupling makes in r²SCAN+U would leave a gap of 3.02 eV, but what it does to this partly filled shell there needn't hold in HSE06.", "The remaining notes are on the crystal's structure and ground state.", "The magnetic order is undecided, since the lowest states are too close to rank with confidence. The spins lie 7.5 Å or more apart and hardly couple, so they would be paramagnetic at all but the lowest temperatures."]}, "run_times": {"this_property": ["HSE06 single point with band energies, 2 runs (11 atoms, 3×3×3 k-mesh, bands at 6 k-points, spin-polarised): 7.1 to 11 min each on 16 vCPUs (Intel Xeon).", "PBEsol+U single point, 2 runs (11 atoms, 2×2×2 k-mesh, spin-polarised): 15 to 60 s each on 4 vCPUs (Intel Xeon).", "PBEsol+U search for the lowest filling of the orbitals (11 atoms, 2×2×2 k-mesh, spin-polarised, light settings): 3.8 min on 4 vCPUs (Intel Xeon).", "Together these used 5.2 vCPU-hours."]}}